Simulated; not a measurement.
{"series": "Guests put into the same voids of amorphous Ru₅₀Ti₅₀, in which only the guest changes", "guest": "Ru", "host": "amorphous Ru₅₀Ti₅₀", "what": "One extra Ru atom, put in turn into each cell's roomiest void and the roomiest that lies 4.5 Å or more from that, and the lowest way that was found out of the place in which it comes to rest. That can be the site of a host atom, which it has pushed away. These are single hops, often uphill or with neighbours moving too, and not a path across the film.", "method": "Plane-wave PAW DFT in our DFT code, in neutral cells at the host's own lattice, with a Gaussian smearing of 0.1 eV and no vibrational terms. r²SCAN relaxed the atoms to about 0.025 eV/Å, and ran climbing-image elastic bands to 0.06, at the one k-point (¼, ¼, ¼) and without the program's default test that a top has only one unstable direction. Its energies are single points with a search for lower electronic states, on a shifted 2×2×2 mesh, with a smooth cutoff centred on 510 eV, and are extrapolated to no smearing. PBEsol and RPBE have the same structures, scaled to the host's volume in that functional, with no relaxation or search of their own, so a very low barrier can come out negative. They start from r²SCAN's state, or for a foreign guest from V to Ni afresh, with a moment on it.", "search": "The learned potential PET-MAD-S 1.6 let the guest fall, up to six times, to any lower state that it found within 2 Å or behind a barrier under 0.3 eV. It then pulled it in up to 16 directions until it rested in a well 2 Å or more away, and relaxed up to six of those paths. r²SCAN ran up to four of the lowest. From r²SCAN's start, another learned potential then made bands to up to 32 points around the guest, and r²SCAN ran up to three of the lowest. Where r²SCAN met a lower start, both searches proposed again from there, for up to six rounds in all. r²SCAN's lowest band from the last start that moves the guest 1.8 Å or more is given, with any that ends in a well preferred. In 1 of the voids a like guest's result pointed to a much lower path or site, so its path, or its whole structure with this guest in its place, was tried too, with more rounds from any lower start. ", "definitions": "The solution energy is the cell's with the guest, less the host's and that of an atom of the guest's element. Where the host relaxed to a lower state once the guest was taken out, that state is the reference (host_settled_by_eV). The barrier is the path's top over its start, and the top over the element is the sum of those two. Any settling of the glass along the path counts in its top and end. An element's reference is its crystal, relaxed in each functional: hexagonal close-packed Ru. A rate is (kT/h) exp(−barrier/kT), with that prefactor assumed, for a guest that is already at the start. It ignores the hop back, and so is no rate of diffusion. Neighbours lie within 0.45 Å of the sum of the two covalent radii. Charges and volumes are Bader's, and are null where the program warned of unstable basins at or beside the guest, and for Be, whose charges proved erratic. Moments are Hirshfeld's, and in a host that is otherwise no magnet a small one on the cell alone may be an artefact. atoms_near lists those within 3.6 Å of the guest, by their x, y and z from it in Å. band is at the one k-point, and gives each image's distance of the guest from its start in Å, and its energy in eV. Of the other bands, an unfinished one was usually stopped as too high, so its top is no saddle, and one to no well ends under 0.05 eV below its top. band's_warnings are the program's own codes. estimated_change_at_a_relaxed_volume_eV comes from the pressures and the bulk modulus, and isn't included in any value.", "lab_check": "This missed its check. In 16 scored cases in glasses of metals alone, the main method's mean barrier was on average 48% from the measured activation energy of diffusion (Hahn et al., 1987; Dörner and Mehrer, 1991; Sharma et al., 1994; Faupel et al., 2003; Rigoni et al., 2024), and too low in all, where our mark was 20%. So these single hops' barriers and rates shouldn't be taken for those of long-range diffusion. Changes between guests in one glass were off by a mean of 0.18 eV, or 65% of their measured size, and 8 of the 8 over 0.3 eV had the right sign. Ag's mean barrier in CuZr was 32% over a doubtful measurement that we had set aside beforehand. No solution energy was checked.", "known_errors": "Sites differ, so in nitrides and carbides a case's mean solution energy has a standard error of about 0.24 eV (34% of its typical size), and its mean barrier one of 0.23 eV (18%). In other hosts those are 0.16 eV (26%) and 0.18 eV (16%). A missed path leaves a barrier too high, and a missed site leaves a solution energy too high and usually its barrier too low. A settling of the glass that no run exposed counts as binding, and leaves a solution energy too low. The later rounds of the search lowered the first round's top by over 0.1 eV in 161 of 791 voids. In 5% of hops the motion across the top is chiefly the host's, so the barrier of the guest's own step may differ. In 15 cases, a search twice as hard from another seed moved 90 solution energies by a mean of 0.24 eV (31% of their mean size): 22 down and 14 up by over 0.1 eV, and at worst by 2.0. It moved 88 barriers by a mean of 0.29 eV (22% of their mean size): 22 down and 24 up by over 0.1 eV, and at worst by 2.5. It moved those 15 cases' mean barriers by a mean of 0.16 eV (12% of their mean size). Going from the one k-point to the mesh moved 1309 barriers of voids and vacancies by a mean of 0.05 eV (5% of their mean size), and a 3×3×3 mesh then moved 16 voids' barriers by a mean of 0.02 eV (1% of their mean size). VASP's r²SCAN, on the same structures, differed from 23 barriers by a mean of 0.005 eV (0.5% of their mean size). The test of a top's order left 13 voids' barriers unchanged, 12 of them in metallic glasses. Three more, in trial cells of nitrides, gave no comparison, as the repeat found a lower start. No larger cell was tried.", "the_host": {"cells": "3 periodic cells with no surface, chosen from four or five for a low energy and no strong Bragg peak, though so small a cell can be partly ordered or demixed. Learned potentials quenched them from the melt (NEP89, under 1 GPa, at about 100 K/ps; PET-MAD-S 1.6 at about 100 and 2000 K/ps). The learned PET-MAD-S 1.6 annealed each briefly and kept whichever of 510 or more local disturbances, swaps of unlike atoms among them, lowered it, and r²SCAN relaxed it to about zero stress. Such a glass can still settle further, and a deposited film can be more porous, less pure or crystalline.", "atoms_in_a_cell": {"Ru": 50, "Ti": 50}, "in_r²SCAN_without_spin": {"density_g_cm3": 8.17, "one_cell's_rough_bulk_modulus_GPa": 200, "states_at_the_Fermi_level_per_eV_and_atom": 0.7, "mean_Bader_charges_e": {"Ru": -1.29, "Ti": 1.29}}}, "over_the_voids": {"solution_energy_eV": {"count": 6, "mean": {"r²SCAN": -0.46, "PBEsol": -0.42, "RPBE": -0.38}, "r²SCAN's_range": [-1.51, 0.17], "r²SCAN's_standard_error": 0.26, "methods'_agreement_beyond_0.05_eV": {"on_each_member's_sign": {"agree": 6, "disagree": 0}, "on_each_pair's_order": {"agree": 13, "disagree": 0, "too_close_to_tell": 2}}}, "barrier_eV": {"count": 5, "mean": {"r²SCAN": 1.19, "PBEsol": 1.21, "RPBE": 1.1}, "r²SCAN's_range": [0.57, 1.81], "r²SCAN's_standard_error": 0.2, "methods'_agreement_beyond_0.05_eV": {"on_each_member's_sign": {"agree": 5, "disagree": 0}, "on_each_pair's_order": {"agree": 9, "disagree": 0, "too_close_to_tell": 1}}}, "top_over_the_element_eV": {"count": 5, "mean": {"r²SCAN": 0.79, "PBEsol": 0.84, "RPBE": 0.76}, "r²SCAN's_range": [-0.23, 1.64], "r²SCAN's_standard_error": 0.39, "methods'_agreement_beyond_0.05_eV": {"on_each_member's_sign": {"agree": 4, "disagree": 0, "too_close_to_tell": 1}, "on_each_pair's_order": {"agree": 10, "disagree": 0}}}}, "voids": [{"cell": 1, "solution_energy_eV": {"r²SCAN": 0.13, "PBEsol": 0.09, "RPBE": 0.05}, "barrier_eV": {"r²SCAN": 1.28, "PBEsol": 1.45, "RPBE": 1.32}, "top_over_the_element_eV": {"r²SCAN": 1.41, "PBEsol": 1.53, "RPBE": 1.37}, "end_over_start_eV": {"r²SCAN": 0.93, "PBEsol": 1.07, "RPBE": 0.99}, "log10_of_the_hop's_rate_per_s": {"100 °C": {"r²SCAN": -4.4, "PBEsol": -6.7, "RPBE": -4.9, "spread": 2.3}, "400 °C": {"r²SCAN": 3.6, "PBEsol": 2.3, "RPBE": 3.3, "spread": 1.3}}, "in_r²SCAN": {"start's_distance_from_the_void_Å": 0.5, "at_the_start": {"neighbours": {"Ru": {"count": 6, "shortest_Å": 2.52, "mean_Å": 2.77}, "Ti": {"count": 6, "shortest_Å": 2.28, "mean_Å": 2.7}}, "charge_e": -0.89, "volume_Å³": 17.2, "moment_μB": 0.0, "atoms_near": "Ti 0.10 0.36 2.25; Ti -1.27 1.88 -0.87; Ru 2.27 -1.04 -0.32; Ti 0.67 -0.63 -2.41; Ti -1.92 -1.55 0.84; Ru -0.05 -2.57 -0.73; Ru -2.04 -0.72 -1.66; Ru 0.71 2.64 0.63; Ru 1.08 1.80 -1.98; Ru -1.88 1.70 1.60; Ti 0.80 -2.41 1.79; Ti 2.88 1.35 -0.04"}, "host_atoms_displaced_over_1_Å_at_the_start": {}, "rise_in_the_cell's_pressure_on_insertion_GPa": 1.85, "estimated_change_at_a_relaxed_volume_eV": {"solution_energy": -0.08, "barrier": -0.01}, "at_the_top": {"neighbours": {"Ru": {"count": 3, "shortest_Å": 2.54, "mean_Å": 2.73}, "Ti": {"count": 6, "shortest_Å": 2.22, "mean_Å": 2.68}}, "charge_e": -1.13, "volume_Å³": 19.4, "moment_μB": 0.0, "atoms_near": "Ti -0.38 -1.78 1.28; Ti 0.45 2.17 -0.85; Ti 1.67 0.73 1.71; Ti -2.22 1.21 -0.05; Ru -0.30 -0.40 -2.50; Ru 1.52 -2.22 -0.71; Ru -0.34 2.28 1.72; Ti 2.11 -0.16 -2.18; Ru -0.96 -3.00 -1.27; Ti -1.29 0.22 3.16; Ru -2.97 -1.41 -1.03; Ru 3.55 -0.46 -0.05; Ru -3.19 -0.71 1.47"}, "moving_most_across_the_top": "the guest", "at_the_end": {"neighbours": {"Ru": {"count": 6, "shortest_Å": 2.55, "mean_Å": 2.89}, "Ti": {"count": 6, "shortest_Å": 2.26, "mean_Å": 2.74}}, "charge_e": -1.07, "volume_Å³": 19.1, "moment_μB": 0.0}, "jump_Å": 2.23, "neighbours_left_behind": 5, "other_atoms_that_moved_over_1_Å": [], "band": [[0.0, 0.0], [0.2, 0.09], [0.7, 0.47], [1.0, 0.42], [0.4, 0.31], [0.0, 0.0], [0.7, 0.56], [1.1, 0.77], [1.6, 1.22], [2.1, 0.92], [2.2, 0.91]], "other_bands'_tops_eV": ["1.23", "1.25", "1.25", "1.25", "1.51"], "moved_with_spin": false, "rise_in_the_cell's_pressure_from_start_to_top_GPa": 0.1}}, {"cell": 1, "took_the_site_of_a_host_atom": "Ru", "doubts": ["Some of these results are doubtful; see the notes after them."], "solution_energy_eV": {"r²SCAN": -0.16, "PBEsol": -0.1, "RPBE": -0.16}, "barrier_eV": {"r²SCAN": 1.81, "PBEsol": 1.78, "RPBE": 1.66}, "top_over_the_element_eV": {"r²SCAN": 1.64, "PBEsol": 1.68, "RPBE": 1.5}, "end_over_start_eV": {"r²SCAN": 1.49, "PBEsol": 1.41, "RPBE": 1.37}, "log10_of_the_hop's_rate_per_s": {"100 °C": {"r²SCAN": -11.5, "PBEsol": -11.1, "RPBE": -9.6, "spread": 1.9}, "400 °C": {"r²SCAN": -0.4, "PBEsol": -0.2, "RPBE": 0.7, "spread": 1.1}}, "in_r²SCAN": {"start's_distance_from_the_void_Å": 2.6, "at_the_start": {"neighbours": {"Ru": {"count": 6, "shortest_Å": 2.52, "mean_Å": 2.73}, "Ti": {"count": 7, "shortest_Å": 2.55, "mean_Å": 2.89}}, "charge_e": -0.88, "volume_Å³": 18.3, "moment_μB": 0.0, "atoms_near": "Ru -0.64 1.01 2.22; Ti -1.08 -1.97 -1.23; Ru 1.80 -1.88 -0.35; Ti 0.67 1.86 -1.78; Ru 0.80 -0.59 -2.54; Ru 2.55 0.89 -0.49; Ti -1.74 2.15 -0.21; Ru -1.81 -1.43 1.68; Ti 0.96 2.49 1.13; Ti 0.72 -1.81 2.16; Ru -2.87 -0.25 -0.43; Ti -1.81 0.47 -2.58; Ti 2.62 0.12 1.90"}, "host_atoms_displaced_over_1_Å_at_the_start": {"Ru": 4}, "rise_in_the_cell's_pressure_on_insertion_GPa": 1.84, "estimated_change_at_a_relaxed_volume_eV": {"solution_energy": -0.08, "barrier": -0.04}, "at_the_top": {"neighbours": {"Ru": {"count": 5, "shortest_Å": 2.72, "mean_Å": 2.89}, "Ti": {"count": 6, "shortest_Å": 2.47, "mean_Å": 2.61}}, "charge_e": -1.23, "volume_Å³": 19.7, "moment_μB": 0.0, "atoms_near": "Ti -0.23 1.26 -2.11; Ti 0.27 1.64 1.87; Ti 1.87 -1.10 -1.32; Ti -2.37 1.09 0.18; Ru -0.41 -1.48 -2.24; Ti 1.53 -0.97 2.07; Ti -1.86 -2.06 -0.03; Ru 0.56 -2.80 0.06; Ru -1.38 -0.13 2.54; Ru 2.73 0.60 0.75; Ru -0.45 3.04 0.01; Ti -2.69 -0.29 -2.25"}, "moving_most_across_the_top": "Ru, 4.1 Å from the guest", "at_the_end": {"neighbours": {"Ru": {"count": 5, "shortest_Å": 2.56, "mean_Å": 2.82}, "Ti": {"count": 8, "shortest_Å": 2.49, "mean_Å": 2.86}}, "charge_e": -1.25, "volume_Å³": 19.6, "moment_μB": 0.0}, "jump_Å": 3.19, "neighbours_left_behind": 7, "other_atoms_that_moved_over_1_Å": ["Ru 1.8", "Ti 1.4", "Ru 1.4", "Ru 1.4", "Ti 1.2"], "band": [[0.0, 0.0], [0.2, 0.29], [0.7, 0.39], [1.0, 0.89], [1.1, 1.21], [1.3, 1.53], [1.4, 1.77], [1.6, 1.57], [2.0, 1.59], [2.8, 1.69], [3.2, 1.45]], "other_bands'_tops_eV": ["2.29", "1.97 (unfinished)", "3.03 (unfinished)", "3.19 (unfinished)", "4.02 (unfinished)"], "moved_with_spin": false, "rise_in_the_cell's_pressure_from_start_to_top_GPa": 0.38}, "notes_on_the_results": {"doubts": ["The motion across the top is chiefly that of other atoms, so the barrier of the hopping atom's own step may differ."]}}, {"cell": 2, "no_barrier": "The cell crystallised along this path.", "doubts": ["Some of these results are doubtful; see the notes after them."], "solution_energy_eV": {"r²SCAN": -0.77, "PBEsol": -0.7, "RPBE": -0.61}, "host_settled_by_eV": {"r²SCAN": 1.86}, "in_r²SCAN": {"start's_distance_from_the_void_Å": 1.1, "at_the_start": {"neighbours": {"Ru": {"count": 5, "shortest_Å": 2.63, "mean_Å": 2.8}, "Ti": {"count": 6, "shortest_Å": 2.4, "mean_Å": 2.61}}, "charge_e": -1.26, "volume_Å³": 18.9, "moment_μB": 0.0, "atoms_near": "Ti 0.77 -0.51 -2.22; Ti -0.95 -0.65 2.12; Ti -0.19 -2.43 -0.35; Ru -2.25 1.34 -0.07; Ti 2.02 -1.15 1.34; Ti 0.71 2.58 0.44; Ru 2.51 0.91 -0.59; Ru -0.28 2.10 -1.83; Ru 1.23 1.10 2.37; Ti -2.74 -1.10 -0.25; Ru -1.70 -0.09 -2.43; Ru 2.50 -2.10 -1.00"}, "host_atoms_displaced_over_1_Å_at_the_start": {"Ru": 7, "Ti": 8}, "rise_in_the_cell's_pressure_on_insertion_GPa": 1.33, "estimated_change_at_a_relaxed_volume_eV": {"solution_energy": 0.0}}, "notes_on_the_results": {"doubts": ["The host settled by 1.9 eV around this guest, so its cell is no longer quite the one that other guests met."]}}, {"cell": 2, "doubts": ["Some of these results are doubtful; see the notes after them."], "solution_energy_eV": {"r²SCAN": -1.51, "PBEsol": -1.34, "RPBE": -1.24}, "barrier_eV": {"r²SCAN": 1.28, "PBEsol": 1.18, "RPBE": 1.09}, "top_over_the_element_eV": {"r²SCAN": -0.23, "PBEsol": -0.15, "RPBE": -0.15}, "end_over_start_eV": {"r²SCAN": 0.78, "PBEsol": 0.68, "RPBE": 0.62}, "log10_of_the_hop's_rate_per_s": {"100 °C": {"r²SCAN": -4.4, "PBEsol": -3.1, "RPBE": -1.8, "spread": 2.6}, "400 °C": {"r²SCAN": 3.5, "PBEsol": 4.3, "RPBE": 5.0, "spread": 1.5}}, "host_settled_by_eV": {"r²SCAN": 0.53}, "in_r²SCAN": {"start's_distance_from_the_void_Å": 1.3, "at_the_start": {"neighbours": {"Ru": {"count": 4, "shortest_Å": 2.75, "mean_Å": 3.03}, "Ti": {"count": 9, "shortest_Å": 2.33, "mean_Å": 2.8}}, "charge_e": -1.45, "volume_Å³": 21.1, "moment_μB": 0.0, "atoms_near": "Ti 0.29 1.19 -1.98; Ti 0.75 -0.42 2.31; Ti 2.04 1.49 0.39; Ti 0.63 -1.89 -1.81; Ru -2.58 0.19 0.94; Ti -1.53 -1.90 1.36; Ti -2.10 -1.08 -1.54; Ru 0.72 -2.93 0.58; Ru 2.68 -0.02 -1.63; Ti -0.81 1.92 2.38; Ru -0.31 3.13 -0.34; Ti 2.76 -1.52 0.49; Ti -2.42 1.79 -1.12"}, "host_atoms_displaced_over_1_Å_at_the_start": {"Ru": 1, "Ti": 3}, "rise_in_the_cell's_pressure_on_insertion_GPa": 1.17, "estimated_change_at_a_relaxed_volume_eV": {"solution_energy": -0.04, "barrier": -0.04}, "at_the_top": {"neighbours": {"Ru": {"count": 4, "shortest_Å": 2.59, "mean_Å": 2.82}, "Ti": {"count": 6, "shortest_Å": 2.42, "mean_Å": 2.68}}, "charge_e": -1.21, "volume_Å³": 20.8, "moment_μB": 0.0, "atoms_near": "Ti 0.65 -0.09 -2.33; Ti -0.52 0.71 2.29; Ti 1.10 -1.54 1.62; Ti 2.55 0.18 -0.30; Ru -2.36 -1.04 0.19; Ru -0.19 2.27 -1.40; Ru -2.28 1.82 0.43; Ti -2.18 0.65 -1.94; Ru 1.99 1.63 1.71; Ti -1.04 -2.96 0.52; Ru -0.24 3.20 1.17"}, "moving_most_across_the_top": "the guest", "at_the_end": {"neighbours": {"Ru": {"count": 5, "shortest_Å": 2.49, "mean_Å": 2.67}, "Ti": {"count": 6, "shortest_Å": 2.38, "mean_Å": 2.74}}, "charge_e": -1.09, "volume_Å³": 18.3, "moment_μB": 0.0}, "jump_Å": 2.1, "neighbours_left_behind": 6, "other_atoms_that_moved_over_1_Å": [], "band": [[0.0, 0.0], [0.1, 0.11], [0.5, 0.59], [1.0, 1.22], [1.4, 1.31], [1.8, 1.18], [2.0, 0.85], [2.1, 0.77]], "other_bands'_tops_eV": ["1.31", "1.31", "2.70 (unfinished)", "4.03 (unfinished)"], "moved_with_spin": false, "rise_in_the_cell's_pressure_from_start_to_top_GPa": 0.51}, "notes_on_the_results": {"doubts": ["The host settled by 0.5 eV around this guest, so its cell is no longer quite the one that other guests met."]}}, {"cell": 3, "took_the_site_of_a_host_atom": "Ti", "doubts": ["Some of these results are doubtful; see the notes after them."], "solution_energy_eV": {"r²SCAN": -0.61, "PBEsol": -0.66, "RPBE": -0.52}, "barrier_eV": {"r²SCAN": 0.57, "PBEsol": 0.59, "RPBE": 0.46}, "top_over_the_element_eV": {"r²SCAN": -0.05, "PBEsol": -0.07, "RPBE": -0.06}, "end_over_start_eV": {"r²SCAN": 0.52, "PBEsol": 0.53, "RPBE": 0.38}, "log10_of_the_hop's_rate_per_s": {"100 °C": {"r²SCAN": 5.2, "PBEsol": 4.9, "RPBE": 6.7, "spread": 1.8}, "400 °C": {"r²SCAN": 8.9, "PBEsol": 8.7, "RPBE": 9.7, "spread": 1.0}}, "in_r²SCAN": {"start's_distance_from_the_void_Å": 1.5, "at_the_start": {"neighbours": {"Ru": {"count": 4, "shortest_Å": 2.47, "mean_Å": 2.86}, "Ti": {"count": 8, "shortest_Å": 2.45, "mean_Å": 2.86}}, "charge_e": -1.23, "volume_Å³": 20.8, "moment_μB": 0.0, "atoms_near": "Ti 1.94 -0.12 -1.50; Ru -0.35 -2.18 1.11; Ti -1.90 1.45 -0.79; Ti -0.27 2.04 1.51; Ti -1.68 -1.43 -1.69; Ru 1.24 2.43 -0.88; Ru -0.13 0.65 -2.80; Ti -2.68 -0.44 1.14; Ti 1.23 -0.85 2.59; Ru 2.98 -1.13 0.47; Ti 2.76 1.30 1.08; Ti 1.26 -2.99 -0.94"}, "host_atoms_displaced_over_1_Å_at_the_start": {"Ru": 1, "Ti": 4}, "rise_in_the_cell's_pressure_on_insertion_GPa": 0.76, "estimated_change_at_a_relaxed_volume_eV": {"solution_energy": -0.01, "barrier": -0.04}, "at_the_top": {"neighbours": {"Ru": {"count": 5, "shortest_Å": 2.48, "mean_Å": 2.9}, "Ti": {"count": 7, "shortest_Å": 2.48, "mean_Å": 2.89}}, "charge_e": -1.04, "volume_Å³": 20.8, "moment_μB": 0.0, "atoms_near": "Ti 0.75 2.31 -0.50; Ru -1.62 -0.49 1.82; Ti 2.19 -0.98 0.72; Ru 0.73 -2.10 -1.18; Ti -2.56 -0.13 -0.85; Ru 1.98 1.49 1.51; Ti -0.96 1.83 2.17; Ti -0.98 1.35 -2.57; Ti 1.83 -0.05 -2.59; Ru -2.09 2.43 -0.03; Ti -0.80 -2.82 1.57; Ru 1.17 -0.87 3.04; Ti -1.70 -2.84 -1.33"}, "moving_most_across_the_top": "the guest", "at_the_end": {"neighbours": {"Ru": {"count": 5, "shortest_Å": 2.42, "mean_Å": 2.75}, "Ti": {"count": 7, "shortest_Å": 2.36, "mean_Å": 2.95}}, "charge_e": -0.85, "volume_Å³": 19.2, "moment_μB": 0.0}, "jump_Å": 2.39, "neighbours_left_behind": 6, "other_atoms_that_moved_over_1_Å": ["Ti 1.3"], "band": [[0.0, 0.0], [0.7, 0.24], [1.0, 0.13], [1.0, 0.35], [1.5, 0.12], [1.7, 0.42], [2.1, 0.56], [2.4, 0.49]], "other_bands'_tops_eV": ["1.94", "2.02", "2.09", "1.51 (unfinished)", "2.05 (unfinished)"], "moved_with_spin": false, "rise_in_the_cell's_pressure_from_start_to_top_GPa": 0.77}, "notes_on_the_results": {"doubts": ["The end lies under 0.05 eV below the top, on the band or in the single points, so the guest may fall straight back."]}}, {"cell": 3, "solution_energy_eV": {"r²SCAN": 0.17, "PBEsol": 0.17, "RPBE": 0.19}, "barrier_eV": {"r²SCAN": 1.02, "PBEsol": 1.05, "RPBE": 0.95}, "top_over_the_element_eV": {"r²SCAN": 1.19, "PBEsol": 1.22, "RPBE": 1.14}, "end_over_start_eV": {"r²SCAN": 0.77, "PBEsol": 0.8, "RPBE": 0.7}, "log10_of_the_hop's_rate_per_s": {"100 °C": {"r²SCAN": -0.9, "PBEsol": -1.3, "RPBE": 0.0, "spread": 1.3}, "400 °C": {"r²SCAN": 5.5, "PBEsol": 5.3, "RPBE": 6.0, "spread": 0.7}}, "host_settled_by_eV": {"r²SCAN": 0.29}, "in_r²SCAN": {"start's_distance_from_the_void_Å": 1.0, "at_the_start": {"neighbours": {"Ru": {"count": 6, "shortest_Å": 2.62, "mean_Å": 2.87}, "Ti": {"count": 6, "shortest_Å": 2.33, "mean_Å": 2.6}}, "charge_e": -1.1, "volume_Å³": 18.4, "moment_μB": 0.0, "atoms_near": "Ti 2.12 0.28 -0.93; Ti -2.04 -1.30 -0.19; Ti 0.62 -1.80 1.76; Ru -2.26 1.19 0.54; Ti 0.18 1.51 2.19; Ti -1.52 1.42 -1.71; Ru 1.53 -2.19 -0.71; Ru 0.10 2.77 -0.06; Ti 0.02 -1.20 -2.62; Ru -1.43 -0.83 2.46; Ru 2.69 -0.21 1.41; Ru 0.69 1.52 -2.58"}, "host_atoms_displaced_over_1_Å_at_the_start": {"Ti": 1}, "rise_in_the_cell's_pressure_on_insertion_GPa": 1.39, "estimated_change_at_a_relaxed_volume_eV": {"solution_energy": -0.03, "barrier": -0.02}, "at_the_top": {"neighbours": {"Ru": {"count": 5, "shortest_Å": 2.6, "mean_Å": 2.79}, "Ti": {"count": 6, "shortest_Å": 2.34, "mean_Å": 2.74}}, "charge_e": -1.0, "volume_Å³": 19.1, "moment_μB": 0.0, "atoms_near": "Ti 1.14 -1.48 -1.41; Ti -1.39 -0.87 1.82; Ti -0.62 2.49 0.07; Ti 2.06 1.02 1.21; Ru -2.18 -1.00 -1.01; Ru 1.55 2.04 -0.97; Ru -0.23 0.82 -2.63; Ru 2.23 -1.56 0.96; Ru -1.22 1.50 2.22; Ti -0.81 -3.06 -0.32; Ti -2.49 1.31 -1.76"}, "moving_most_across_the_top": "the guest", "at_the_end": {"neighbours": {"Ru": {"count": 5, "shortest_Å": 2.48, "mean_Å": 2.77}, "Ti": {"count": 6, "shortest_Å": 2.37, "mean_Å": 2.67}}, "charge_e": -1.08, "volume_Å³": 18.3, "moment_μB": 0.0}, "jump_Å": 2.46, "neighbours_left_behind": 6, "other_atoms_that_moved_over_1_Å": ["Ti 1.3", "Ti 1.1"], "band": [[0.0, 0.0], [0.3, 0.02], [0.7, 0.18], [1.4, 0.8], [2.0, 0.95], [2.2, 0.84], [2.5, 0.69]], "other_bands'_tops_eV": ["0.95", "1.19 (unfinished)", "1.19 (unfinished)", "1.34 (unfinished)", "1.34 (unfinished)"], "moved_with_spin": false, "rise_in_the_cell's_pressure_from_start_to_top_GPa": 0.31}}], "run_times": ["a search for paths on the learned potential PET-MAD-S 1.6 (101 atoms): 3,444 s on 16 vCPUs (Intel Xeon).", "r²SCAN relaxations and elastic bands in our DFT code, for a guest in a void, 19 runs (101 atoms): 35 to 331 s each on one H200.", "searches for saddles and their ends with a learned potential, and not DFT, 10 runs (101 atoms): 87 to 293 s each on one shared H100.", "searches for lower electronic states, and single points in r²SCAN, PBEsol and RPBE, in our DFT code, 10 runs (100 to 101 atoms): 41 to 152 s each on one H200.", "a search for paths on the learned potential PET-MAD-S 1.6, 5 runs (101 atoms): 1,991 to 3,792 s each on 4 vCPUs (AMD EPYC, AMD EPYC 9755).", "r²SCAN relaxations and elastic bands in our DFT code, for a guest in a void, 3 runs (101 atoms): 41 to 117 s each on one H100.", "searches for lower electronic states, and single points in r²SCAN, PBEsol and RPBE, in our DFT code, 2 runs (100 to 101 atoms): 43 to 120 s each on one H100.", "r²SCAN relaxation of an element's crystal in our DFT code (2 atoms): 12 s on 8 vCPUs (AMD EPYC).", "PBEsol relaxation of an element's crystal in our DFT code (2 atoms): 9 s on 8 vCPUs (AMD EPYC).", "RPBE relaxation of an element's crystal in our DFT code (2 atoms): 8 s on 8 vCPUs (AMD EPYC)."]}